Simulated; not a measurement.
{"title": "Selective deposition: binding and first reactions of H₂ [hydrogen] on bare CoSi₂(111), ending in a Si–Co–Si trilayer", "notation": "A star marks what is bound to the surface.", "series": [{"series": "Selective deposition: H₂ [hydrogen] on each surface", "what_changes": "the surface"}, {"series": "Selective deposition: each co-reactant on bare CoSi₂(111), ending in a Si–Co–Si trilayer", "what_changes": "the co-reactant"}], "method": {"slab": "The slab was cut from the bulk crystal, with 3 Si–Co–Si trilayers. The lowest is held at the bulk's places. For this record DFT relaxed all but the 27 held atoms of the slab's 81 (Co₂₇Si₅₄), in a periodic cell of 11.26 by 11.26 Å at 120° (1.10 nm²) that is 22.5 Å high.", "dft": "Plane-wave PAW DFT in our DFT code, with a cutoff of 510 eV (around which the plane waves fade out), a 3×3 mesh of k-points shifted from Γ by 0.5 and 0.5 of a step, Gaussian smearing of 0.2 eV and a dipole correction. Each gas is one molecule in a box, at the same cutoff. Structures were converged on r²SCAN+rVV10's own forces, to 0.03 eV/Å unless a doubt says otherwise, by our optimiser, in which a learned potential only chooses the next point. Each energy is then a single point with a search for lower electronic states, magnetic ones included. The values in optB88-vdW, rev-vdW-DF2 and RPBE are such single points on r²SCAN+rVV10's structures, and not those methods' own minima or saddles. RPBE has no dispersion term, so can put a state that dispersion binds, as it does a large adsorbed molecule, far too high.", "search_for_poses": "Poses of the whole molecule were proposed by the learned potential PET-MAD-S 1.6.0 and another learned potential, from 208 starts and by brief heating. DFT relaxed 7 of the lowest. The bound state is the lowest that stayed whole, of those and of the reactions' own starts, and a lower one may exist.", "search_for_reactions": "The sorts of reaction were chosen by rule, from the molecule's groups and the face's sites. Each was searched with the potential PET-MAD (PET-MAD-S 1.6, learned from r²SCAN without spin), with D3(BJ) added, from many docked starts at a few sites of each kind and from the lowest poses, by climbing from half-made bonds and by driving them. DFT followed the likeliest paths of the likeliest sorts, going by their tops and by how firmly their products are held. A product is its own path's, and a lower one may lie at another site. A saddle has a negative curvature in DFT, and was followed down on both sides. No barrier was searched for between the gas, the bound state and a path's own start. A lower path, or another reaction altogether, may exist.", "warnings": "The optimiser's points go through the program's interface for dynamics, which can warn of a trajectory's energy whenever the search jumps to an unrelated structure. A real change of electronic state at a given structure shows against its single point, and is then listed as a doubt.", "states": "All of these are r²SCAN+rVV10's, unless a key names another method. An atom's number is its place in the cell, and a bonded neighbour is any atom within about 1.3 times the sum of the covalent radii, which at a saddle can be a mere contact. Energies count from the surface before the step, with any arriving gas far away. An imaginary wavenumber is from DFT's curvature along a direction that the optimiser's model gave, so its size is a lower limit. Where a molecule has no bound empty level, its LUMO is a state of its box. The dipole is the whole cell's, and is positive where its positive end is on top. Lists of vibrations hold the other atoms still, and so can give a smaller imaginary one. Positions are those of the molecule and the atoms that hold it, with the vacuum along +z."}, "known_errors": ["This method's transition states missed our check against measurements: r²SCAN+rVV10 put 18 of 19, mostly of small molecules on silicon and metals, lower against the gas than experiments do, and was off by 0.38 eV on average (76% of their mean size, or 3.7 decades in a rate at 250 °C), and rev-vdW-DF2 by 0.30 eV (59%). A second check judged r²SCAN+rVV10's mean errors by pass marks that we fixed beforehand. Its measurements are mostly of small molecules, and its desorptions mostly of weakly bound ones, near 200 K. The 55 free-energy barriers to desorption from metals were 22% off, mostly too high, which passes, but is no better than guessing one value for all (rev-vdW-DF2 was 30% off, mostly too low, and misses). Without Au and Ag r²SCAN+rVV10's error is 32%, which would miss. The 31 on bare oxides and graphite were 18% off, which passes (rev-vdW-DF2 was 29% off, and misses). The 20 prefactors of desorption were 1.5 decades off, mostly too high, which only just passes, but is no better than guessing one value for all. The 16 free-energy barriers to a first reaction on metals were 26% off, mostly too low, which misses (rev-vdW-DF2 was 26% off, mostly too low, and misses). The 14 free-energy barriers to a layer's decomposition on metals were 51% off, mostly too high, which misses, and is no better than guessing one value for all (rev-vdW-DF2 was 50% off, and misses). The worst was four times too high, in a perfect layer that left its fragments no free site, and 3 more layers gave no value. The 10 chances that a precursor reacts at a collision were 4.2 decades off, too high in 8, which misses, and is no better than guessing one value for all (rev-vdW-DF2 was 4.0 decades off, too high in 8, and misses). About half of those references are our estimates from the dose that saturates a face, whereas the calculation is for its best site. The 12 chances that H₂ or CH₄ reacts at a collision with a metal were 1.6 decades off, too high in 12, which passes (rev-vdW-DF2 was 1.0 decades off, too high in 10, and passes). The 43 full layers' densities were 27% off, which misses. On metals the outcome was right for 42 of 43 molecules that react on heating, and 18 of 27 that leave whole, which misses. Another 5 of its slowest cases hadn't ended. No rate was checked for a precursor of Mo, Ru or Hf, on a native oxide, or for any precursor on a layer.", "In r²SCAN+rVV10, 39 bound states moved by 0.02 eV on average (1% of the binding), and by 0.2 eV at most. The tops of 34 fastest reactions moved by 0.11 eV (11% of the barrier): four were lower by 0.1 to 0.5 eV, and three were higher, the worst by 0.8 and 1.2 eV. Once a slower reaction's top fell by 0.5 eV, which made it the fastest. Both searches share their potentials and their rules for sites, so they can miss the same path.", "Four cases with cobalt's spin, three of them on its oxide, were repeated in VASP as r²SCAN+rVV10 single points. Of their 14 energies, 12 agree within 0.03 eV (by 1% of their mean size, on average). The other two are 0.4 and 1.1 eV higher in VASP (32% and 24%), which kept another spin in the first, and probably another electronic state in the second. Two repeats on the metal didn't finish.", "Outside the rates, energies are electronic ones, extrapolated to no smearing, with no zero-point, thermal or entropy terms and no spin–orbit coupling. They hold for this slab and coverage, and the slab's size wasn't varied for this case.", "The face is one ideal slab, without steps, defects or impurities other than any that its description names, and it carries one such molecule in each cell.", "These are calculated steps on ideal slabs, and no forecast of whether or where a film grows, even where the methods agree. A rule that we built on such steps called 22 of 50 published cases of selective deposition rightly (44%), where always saying “no selectivity” gets 25."], "binding": {"value": {"quantity": "adsorption energy, which is negative where it binds. With its sign turned it's the barrier to desorption, if none lies in the way of adsorption", "eV": {"r²SCAN+rVV10": -0.04, "optB88-vdW": -0.08, "rev-vdW-DF2": -0.06, "RPBE": 0.0}, "agreement": "The slab's 3 methods with dispersion agree on the sign, and span 0.04 eV, about a value near zero."}, "relaxed_poses_above_the_lowest_in_r²SCAN+rVV10_eV": "0.00 (it reacted), 0.72, 0.72, 0.73, 0.73, 0.73, 0.75. These are the relaxations' own energies, before any search for a lower magnetic state.", "held_by": "no bond or hydrogen bond, going by distances", "shortest_distances_Å": {"its H to the face's Si": 3.5}, "states": {"the surface alone": {"bonded_neighbours_Å": {"Si77": "Co69 2.26, Co68 2.27, Co72 2.27, Si56 2.60, Si60 2.61, Si59 2.61", "Si78": "Co67 2.26, Co70 2.27, Co69 2.27, Si58 2.60, Si57 2.60, Si60 2.61"}, "bader_charges_e": {"Si77": 0.41, "Si78": 0.41}, "work_function_eV": 5.33, "dipole_e_Å": -0.06}, "the free molecule": {"bonded_neighbours_Å": {"H82": "H83 0.74"}, "bader_charges_e": {"H82": 0.0}, "homo_lumo_gap_eV": {"r²SCAN+rVV10": 10.91}}, "the bound molecule": {"bonded_neighbours_Å": {"Si77": "Co69 2.26, Co68 2.27, Co72 2.27, Si56 2.61, Si60 2.61, Si59 2.61", "Si78": "Co67 2.26, Co70 2.27, Co69 2.27, Si58 2.61, Si57 2.61, Si60 2.61", "H82": "H83 0.74"}, "bader_charges_e": {"Si77": 0.41, "Si78": 0.41, "H82": -0.01, "sum over the atoms from the gas": -0.01}, "work_function_eV": 5.32, "dipole_e_Å": -0.06}}, "vibrations": {"method": "r²SCAN+rVV10, harmonic, with imaginary wavenumbers written as negative", "moving_atoms": "H2", "zero_point_energy_less_the_reactants_eV": 0.01, "wavenumbers_per_cm": [4392, 117, 85, 60, -40, -63]}, "positions_Å": "Si56 0.01 10.83 12.14; Si57 -1.86 14.08 12.14; Si58 0.01 17.33 12.14; Si59 3.76 10.83 12.14; Si60 1.89 14.08 12.14; Co67 -1.87 16.24 12.93; Co68 1.89 9.74 12.93; Co69 0.01 13.00 12.94; Co70 1.89 16.24 12.93; Co72 3.76 13.00 12.93; Si77 1.88 11.91 13.59; Si78 0.01 15.16 13.59; H82 1.53 13.84 16.48; H83 1.98 14.26 16.90"}, "reactions": [{"sort": "a reaction in which its H–H bond parts", "equation": "H₂ → H* + H*", "reacting_bonds": {"where_the_path's_search_began": "as in a pose that reacted while it was relaxed", "bonds_to_form": ["H83–Si73", "H82–Si77"], "bonds_to_break": ["H82–H83"], "pairs_that_the_search_drew_together": ["H82–Co68", "H83–Co68"]}, "outcome": "One saddle was found on the path.", "values": [{"quantity": "barrier, from the bound molecule to the highest saddle", "eV": {"r²SCAN+rVV10": 0.35, "optB88-vdW": 0.52, "rev-vdW-DF2": 0.48, "RPBE": 0.57}, "agreement": "The slab's 3 methods with dispersion span 0.17 eV, or 49% of r²SCAN+rVV10's value."}, {"quantity": "energy of the highest saddle, from the reactants apart", "eV": {"r²SCAN+rVV10": 0.3, "optB88-vdW": 0.44, "rev-vdW-DF2": 0.41, "RPBE": 0.56}, "agreement": "The slab's 3 methods with dispersion agree on the sign, and span 0.14 eV, or 47% of r²SCAN+rVV10's value. RPBE, without dispersion, has the same sign as r²SCAN+rVV10."}, {"quantity": "reaction energy with all the products on the surface, from the reactants apart", "eV": {"r²SCAN+rVV10": -0.82, "optB88-vdW": -0.47, "rev-vdW-DF2": -0.55, "RPBE": -0.38}, "agreement": "The slab's 3 methods with dispersion agree on the sign, and span 0.35 eV, or 43% of r²SCAN+rVV10's value. RPBE, without dispersion, has the same sign as r²SCAN+rVV10."}], "notes": ["Where two minima follow each other on the path, the saddle between them wasn't located. They can differ in conformation or in bonding."], "states": [{"state": "the path's start", "is": "a minimum", "energy_eV": -0.02, "lengths_Å": {"H83–Si73": 3.9, "H82–Si77": 4.07, "H82–H83": 0.74, "H82–Co68": 4.18, "H83–Co68": 4.17}}, {"state": "intermediate 1", "is": "a minimum", "energy_eV": -0.03, "lengths_Å": {"H83–Si73": 3.82, "H82–Si77": 3.91, "H82–H83": 0.74, "H82–Co68": 4.4, "H83–Co68": 4.26}, "bonded_neighbours_Å": {"Co68": "Si76 2.26, Si73 2.27, Si77 2.27, Si49 2.29, Si56 2.30, Si59 2.31, Si55 2.31", "Si73": "Co65 2.26, Co64 2.26, Co68 2.27, Si61 2.60, Si56 2.60, Si55 2.61", "Si77": "Co69 2.26, Co72 2.27, Co68 2.27, Si56 2.60, Si60 2.60, Si59 2.61", "H82": "H83 0.74", "H83": "H82 0.74"}, "bader_charges_e": {"Co68": -1.03, "Si73": 0.41, "Si77": 0.41, "H82": 0.0, "H83": 0.0, "sum over the atoms from the gas": -0.01}, "work_function_eV": 5.33, "dipole_e_Å": -0.06}, {"state": "the saddle", "is": "a saddle", "energy_eV": 0.3, "lengths_Å": {"H83–Si73": 2.78, "H82–Si77": 2.72, "H82–H83": 0.76, "H82–Co68": 2.4, "H83–Co68": 2.38}, "angles_deg": {"H82–H83–Si73": 118, "H83–H82–Si77": 130}, "imaginary_wavenumber_per_cm": 453, "bonded_neighbours_Å": {"Co68": "Si76 2.32, Si73 2.32, Si77 2.32, Si56 2.35, Si55 2.35, Si59 2.35, Si49 2.38", "Si73": "Co65 2.21, Co64 2.21, Co68 2.32, Si61 2.51, Si56 2.60, Si55 2.61", "Si77": "Co69 2.21, Co72 2.21, Co68 2.32, Si60 2.51, Si56 2.60, Si59 2.61", "H82": "H83 0.76", "H83": "H82 0.76"}, "bader_charges_e": {"Co68": -0.74, "Si73": 0.42, "Si77": 0.41, "H82": 0.0, "H83": 0.0, "sum over the atoms from the gas": 0.0}, "work_function_eV": 5.1, "dipole_e_Å": 0.08}, {"state": "the path's end", "is": "a minimum", "energy_eV": -0.82, "lengths_Å": {"H83–Si73": 1.68, "H82–Si77": 1.68, "H82–H83": 1.84, "H82–Co68": 1.57, "H83–Co68": 1.57}, "bonded_neighbours_Å": {"Co68": "H83 1.57, H82 1.57, Si76 2.28, Si73 2.31, Si77 2.31, Si55 2.39, Si59 2.39, Si56 2.40, Si49 2.53", "Si73": "H83 1.68, Co64 2.21, Co65 2.22, Co68 2.31, Si61 2.57, Si55 2.62, Si56 2.64", "Si77": "H82 1.68, Co72 2.21, Co69 2.22, Co68 2.31, Si60 2.57, Si59 2.62, Si56 2.64", "H82": "Co68 1.57, Si77 1.68", "H83": "Co68 1.57, Si73 1.68"}, "bader_charges_e": {"Co68": -0.56, "Si73": 0.82, "Si77": 0.82, "H82": -0.46, "H83": -0.46, "sum over the atoms from the gas": -0.92}, "work_function_eV": 5.18, "dipole_e_Å": 0.03}], "vibrations_at_its_top": {"method": "r²SCAN+rVV10, harmonic, with imaginary wavenumbers written as negative", "moving_atoms": "H2Co", "zero_point_energy_less_the_reactants_eV": 0.02, "wavenumbers_per_cm": [4109, 296, 271, 231, 230, 224, 163, -30, -449]}, "positions_Å": {"the saddle": "Si49 1.88 9.75 10.70; Si55 1.88 7.58 12.17; Si56 0.01 10.83 12.17; Si59 3.76 10.83 12.17; Si60 1.88 14.10 12.12; Si61 -1.89 7.57 12.12; Co64 0.01 6.48 12.92; Co65 -1.88 9.75 12.92; Co68 1.88 9.74 13.08; Co69 -0.01 13.00 12.92; Co72 3.77 13.00 12.92; Si73 -0.09 8.61 13.53; Si76 3.85 8.61 13.53; Si77 1.88 12.03 13.53; H82 1.98 10.11 15.45; H83 1.78 9.38 15.43", "the path's end": "Si55 1.88 7.60 12.16; Si56 0.03 10.81 12.19; Si59 3.74 10.82 12.16; Si60 1.88 14.12 12.11; Si61 -1.90 7.56 12.11; Co64 0.00 6.49 12.90; Co65 -1.86 9.74 12.93; Co68 1.90 9.74 13.25; Co69 0.02 12.99 12.93; Co72 3.76 13.00 12.90; Si73 -0.08 8.59 13.60; Si77 1.90 12.02 13.60; H82 2.17 10.64 14.51; H83 1.26 9.04 14.50"}}, {"sort": "scission of its H–H bond", "equation": "H₂ → H* + H*", "reacting_bonds": {"where_the_path's_search_began": "over one Co atom", "bonds_to_break": ["H82–H83"], "pairs_that_the_search_drew_together": ["H83–Co68", "H82–Co68"]}, "outcome": "One saddle was found on the path.", "values": [{"quantity": "barrier, from the bound molecule to the highest saddle", "eV": {"r²SCAN+rVV10": 0.35, "optB88-vdW": 0.52, "rev-vdW-DF2": 0.48, "RPBE": 0.57}, "agreement": "The slab's 3 methods with dispersion span 0.17 eV, or 49% of r²SCAN+rVV10's value."}, {"quantity": "energy of the highest saddle, from the reactants apart", "eV": {"r²SCAN+rVV10": 0.31, "optB88-vdW": 0.44, "rev-vdW-DF2": 0.42, "RPBE": 0.57}, "agreement": "The slab's 3 methods with dispersion agree on the sign, and span 0.13 eV, or 42% of r²SCAN+rVV10's value. RPBE, without dispersion, has the same sign as r²SCAN+rVV10."}, {"quantity": "reaction energy with all the products on the surface, from the reactants apart", "eV": {"r²SCAN+rVV10": -0.82, "optB88-vdW": -0.47, "rev-vdW-DF2": -0.55, "RPBE": -0.37}, "agreement": "The slab's 3 methods with dispersion agree on the sign, and span 0.35 eV, or 43% of r²SCAN+rVV10's value. RPBE, without dispersion, has the same sign as r²SCAN+rVV10."}], "notes": ["Where two minima follow each other on the path, the saddle between them wasn't located. They can differ in conformation or in bonding.", "In the potential, 4 of the 29 paths that were found reached the product with no saddle."], "states": [{"state": "the saddle", "is": "a saddle", "energy_eV": 0.31, "lengths_Å": {"H82–H83": 0.76, "H83–Co68": 2.43, "H82–Co68": 2.4}, "imaginary_wavenumber_per_cm": 435, "bonded_neighbours_Å": {"Co68": "Si76 2.32, Si77 2.32, Si73 2.33, Si56 2.34, Si59 2.35, Si55 2.35, Si49 2.37", "H82": "H83 0.76", "H83": "H82 0.76"}, "bader_charges_e": {"Co68": -0.76, "H82": -0.01, "H83": 0.01, "sum over the atoms from the gas": 0.0}, "work_function_eV": 5.11, "dipole_e_Å": 0.08}, {"state": "the path's end", "is": "a minimum", "energy_eV": -0.82, "lengths_Å": {"H82–H83": 1.84, "H83–Co68": 1.57, "H82–Co68": 1.57}, "bonded_neighbours_Å": {"Co68": "H83 1.57, H82 1.57, Si76 2.27, Si73 2.31, Si77 2.31, Si55 2.39, Si59 2.39, Si56 2.40, Si49 2.53", "H82": "Co68 1.57, Si77 1.67", "H83": "Co68 1.57, Si73 1.68"}, "bader_charges_e": {"Co68": -0.57, "H82": -0.47, "H83": -0.46, "sum over the atoms from the gas": -0.92}, "work_function_eV": 5.18, "dipole_e_Å": 0.03, "other_bonds_since_the_reactants": "Si73–H83 and Si77–H82 formed"}]}], "rates": {"about": "Rates are by transition-state theory, from each named method's energies on r²SCAN+rVV10's structures, with a value for each temperature. The spread is the range of the methods' logarithms. rev-vdW-DF2 and optB88-vdW are close kin, so their agreement shows little. Gases are ideal, with their translation, rigid rotation, symmetry number and spin. Calculated vibrations are r²SCAN+rVV10's harmonic ones, of the whole molecule and of the surface's light atoms that it engages. A small imaginary one counts as real, and any under 50 cm⁻¹ is raised to that. Estimated vibrations come from a rule of ours, which turns a gas's rigid motions into soft vibrations and is fitted to calculated ones, so their prefactors are only typical ones. On 919 calculated states, most of them outside that fit, it misses the free energy's thermal part by 12% on average (about 13-fold in a rate at 280 °C), and by far more with bulky ligands, so it's shifted to match a like calculated state where there is one. Every site is taken to cover 0.2 nm², to match the calculated one, to ignore its neighbours and to trap each molecule that strikes it while it's empty. Desorption follows from that by detailed balance. “At once” marks a constant over kT/h, about 10¹³ s⁻¹, where this theory fails and no spread is given. A reaction's rate is how fast an unreacted site is converted for good, if that were its only reaction. A product can fall back until its by-product leaves, or until a further step uses it up, which is assumed to take a second. Only the time that a site spends unreacted is counted, so a rate can exceed that step's. An H atom that splits off an arriving molecule on a metal is assumed not to return. The rate includes the wait for a molecule, so it can't exceed the collisions, and methods that all reach that limit may still differ on the barrier. Tunnelling, other conformers and a weakly bound molecule's free gliding are left out, so the spread isn't the whole error. These are single steps on an ideal face, and not rates of growth.", "celsius": [150, 250, 350, 450], "gas_pressure_Pa": 10, "log10_collisions_with_a_site_per_second": [5.3, 5.2, 5.2, 5.1], "the_whole_molecule": {"vibrations": "calculated", "entropy_of_adsorption_J_per_mol_K_at_250_C_and_1_bar": -38, "desorption": {"log10_prefactor_per_second_at_250_C": 11.0, "log10_rate_constant_per_second": {"r²SCAN+rVV10": [11.5, 11.4, 11.3, 11.2], "rev-vdW-DF2": [11.3, 11.2, 11.2, 11.1], "optB88-vdW": [11.0, 11.0, 11.0, 11.0], "spread": [0.5, 0.4, 0.3, 0.2]}}, "log10_share_of_sites_taken_if_it_did_not_react": {"r²SCAN+rVV10": [-6.2, -6.2, -6.2, -6.1], "rev-vdW-DF2": [-6.0, -6.0, -6.0, -6.0], "optB88-vdW": [-5.8, -5.8, -5.8, -5.8], "spread": [0.4, 0.4, 0.4, 0.3]}}, "reactions": [{"equation": "H₂ → H* + H*", "note": "By r²SCAN+rVV10 at 150 °C its H could return within a second, so its rate holds only if that H is carried off.", "vibrations": "calculated", "over_its_transition_state_from_the_bound_molecule": {"log10_prefactor_per_second_at_250_C": 11.0, "arrhenius_activation_energy_eV_at_250_C": {"r²SCAN+rVV10": 0.33, "rev-vdW-DF2": 0.46, "optB88-vdW": 0.51}, "log10_rate_constant_per_second": {"r²SCAN+rVV10": [7.1, 7.8, 8.4, 8.7], "rev-vdW-DF2": [5.5, 6.6, 7.3, 7.8], "optB88-vdW": [5.0, 6.2, 6.9, 7.5], "spread": [2.1, 1.6, 1.5, 1.2]}}, "log10_reverse_rate_constant_per_second": {"r²SCAN+rVV10": [2.4, 5.0, 6.8, 8.1], "rev-vdW-DF2": [4.2, 6.5, 8.0, 9.1], "optB88-vdW": [4.9, 7.0, 8.5, 9.5], "spread": [2.5, 2.0, 1.7, 1.4]}, "log10_chance_that_a_colliding_molecule_reacts_before_it_leaves": {"r²SCAN+rVV10": [-4.4, -3.6, -3.0, -2.5], "rev-vdW-DF2": [-5.7, -4.6, -3.9, -3.3], "optB88-vdW": [-6.0, -4.9, -4.1, -3.5], "spread": [1.6, 1.3, 1.1, 1.0]}, "log10_rate_per_site_per_second_if_it_were_the_only_reaction": {"r²SCAN+rVV10": [0.8, 1.6, 2.2, 2.6], "rev-vdW-DF2": [-0.5, 0.6, 1.3, 1.8], "optB88-vdW": [-0.8, 0.3, 1.1, 1.7], "spread": [1.6, 1.3, 1.1, 0.9]}}, {"equation": "H₂ → H* + H*", "note": "By r²SCAN+rVV10 at 150 °C its H could return within a second, so its rate holds only if that H is carried off.", "vibrations": "calculated and estimated", "over_its_transition_state_from_the_bound_molecule": {"log10_prefactor_per_second_at_250_C": 10.9, "log10_rate_constant_per_second": {"r²SCAN+rVV10": [6.9, 7.7, 8.2, 8.6], "rev-vdW-DF2": [5.4, 6.4, 7.1, 7.7], "optB88-vdW": [4.9, 6.0, 6.8, 7.4], "spread": [2.0, 1.7, 1.4, 1.2]}}, "log10_rate_per_site_per_second_if_it_were_the_only_reaction": {"r²SCAN+rVV10": [0.7, 1.5, 2.0, 2.5], "rev-vdW-DF2": [-0.6, 0.4, 1.2, 1.7], "optB88-vdW": [-0.9, 0.2, 1.0, 1.5], "spread": [1.6, 1.3, 1.0, 1.0]}}]}, "run_times": ["placing of the adsorbate's starts, by geometry alone: 2 s on 4 vCPUs (AMD EPYC).", "relaxations with a learned potential, and not DFT, 2 runs (83 atoms): 2 to 8 s each on one shared H100.", "anneals by molecular dynamics, and relaxations with a learned potential, and not DFT, 3 runs (83 atoms): 56 to 66 s each on one shared H100.", "search for poses with the learned potential PET-MAD-S 1.6.0 and D3 (83 atoms): 894 s on 16 vCPUs (AMD EPYC).", "r²SCAN+rVV10 relaxation in our DFT code, with the learned potential PET-MAD choosing the steps, 8 runs (81 to 83 atoms): 98 to 176 s each on 16 vCPUs (AMD EPYC, Intel Xeon).", "r²SCAN+rVV10 single point in our DFT code, with a search for lower electronic states, 10 runs (81 to 83 atoms): 262 to 1,033 s each on 16 vCPUs (AMD EPYC, Intel Xeon).", "r²SCAN+rVV10 relaxation of a molecule in our DFT code, with the learned potential PET-MAD choosing the steps (2 atoms): 15 s on 8 vCPUs (AMD EPYC).", "r²SCAN+rVV10 single point of a molecule in our DFT code, with a search for lower electronic states (2 atoms): 15 s on 8 vCPUs (AMD EPYC).", "search for the step's paths with the learned potential PET-MAD and D3(BJ) (83 atoms): 1,395 s on 16 vCPUs (Intel Xeon).", "r²SCAN+rVV10 search for saddles and their ends in our DFT code, with the learned potential PET-MAD choosing the steps, 2 runs (83 atoms): 1,155 to 1,460 s each on 32 vCPUs (AMD EPYC, Intel Xeon).", "rev-vdW-DF2 single point of a molecule in our DFT code, with a search for lower electronic states (2 atoms): 9 s on 8 vCPUs (AMD EPYC).", "optB88-vdW single point of a molecule in our DFT code, with a search for lower electronic states (2 atoms): 10 s on 8 vCPUs (AMD EPYC).", "RPBE single point of a molecule in our DFT code, with a search for lower electronic states (2 atoms): 5 s on 8 vCPUs (AMD EPYC).", "rev-vdW-DF2 single point in our DFT code, with a search for lower electronic states, 2 runs (81 to 83 atoms): 155 to 157 s each on 16 vCPUs (AMD EPYC).", "optB88-vdW single point in our DFT code, with a search for lower electronic states, 2 runs (81 to 83 atoms): 167 to 407 s each on 16 vCPUs (AMD EPYC, Intel Xeon).", "RPBE single point in our DFT code, with a search for lower electronic states, 2 runs (81 to 83 atoms): 160 to 307 s each on 16 vCPUs (AMD EPYC).", "rev-vdW-DF2 single points on 3 structures in our DFT code, with a search for lower electronic states, 2 runs (83 atoms): 497 to 1,899 s each on 16 vCPUs (AMD EPYC, Intel Xeon).", "optB88-vdW single points on 3 structures in our DFT code, with a search for lower electronic states, 2 runs (83 atoms): 421 to 1,650 s each on 16 vCPUs (AMD EPYC, Intel Xeon).", "RPBE single points on 3 structures in our DFT code, with a search for lower electronic states, 2 runs (83 atoms): 474 to 827 s each on 16 vCPUs (AMD EPYC, Intel Xeon).", "r²SCAN+rVV10 force constants by finite differences in our DFT code, 6 runs (81 to 83 atoms): 238 to 748 s each on 16 vCPUs (AMD EPYC, Intel Xeon).", "r²SCAN+rVV10 force constants by finite differences in our DFT code (2 atoms): 29 s on 8 vCPUs (AMD EPYC)."]}